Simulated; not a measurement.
{"material": "amorphous Hf₆₇Al₂₇Zr₆ oxide", "nominal_atomic_percent": {"Al": 9.42, "Hf": 23.39, "O": 65.1, "Zr": 2.09}, "how_its_cells_were_made": "The learned potential PET-MAD-S 1.6 cooled 6 melts of about 102 atoms (starting temperature 4000 to 4500 K) at 87 to 99 K/ps, with its pressure corrected to DFT's, to 45% of their starting temperature, and then to 300 K in a few ps. VASP, in r²SCAN+rVV10 without spin, then relaxed each glass's atoms and volume at 0 K. Springs kept the hot anions from pairing. So fast a quench leaves more disorder than a real glass has, and the composition may really crystallise or unmix.", "cells": 6, "density": {"method": "The volume that VASP's r²SCAN+rVV10 gave after the learned potential's quench.", "known_error": "It was 4% from the measured density (root mean square) in 45 oxide glasses and dense films.", "g_per_cm3": 8.03}, "thermal_conductivity": {"method": "Calculated by the harmonic theory of Allen and Feldman, in r²SCAN+rVV10 without spin, by our plane-wave PAW DFT code. That relaxed each cell's atoms again at its volume, to 0.003 eV/Å, and found its force constants by perturbation theory, at 500 eV and Γ. They were interpolated to 4×4×4 wavevectors, with the long-ranged forces of the Born charges. A mode's diffusivity sums its couplings to the others by the heat flux, and we gave that sum's delta function a Gaussian's standard deviation of 1.2 to 1.3 meV, which is four spacings of the lower half of the modes. The modes have Bose–Einstein statistics, and the structure is frozen at every temperature. Anharmonicity, the long free paths of sound waves, any electrons' heat and a film's interfaces are left out.", "known_error": "It usually reads low, and it failed its check on films. For about 55 bulk oxide glasses at room temperature, it gave a median 0.8 of the measured value, and 0.65 to 1.1 for eight in ten. About a quarter of those were measured as diffusivities, which we multiplied by our own heat capacities. For 19 oxide and nitride films the median was 0.8 too, but that range was 0.5 to 1.6, and it predicted the changes between one laboratory's films no better than assuming none. In–Zn and In–Ga–Zn oxides read 0.45 to 0.75, and no oxide of Hf or Zr could be checked. Other temperatures are nearly unchecked, and the cold values can be much lower still, as Si₃N₄'s was at 100 K.", "numerical_tests": "In tests on three to fourteen oxide cells each, other k-points, a higher cutoff or HSE06 moved the value at 300 K by under 2%. Twice the atoms moved Al₂O₃'s by 2%, and SiO₂'s by −1 ± 8%. VASP's force constants, with our own sum, agreed within 3% in two cells.", "cautions": ["Some of these results are doubtful; see the notes after them."], "at_300_k_w_per_m_k": 0.879, "its_standard_error_over_the_cells": 0.01, "by_cell_at_300_k_w_per_m_k": {"1": 0.845, "2": 0.902, "3": 0.896, "4": 0.897, "5": 0.852, "6": 0.884}, "thermal_diffusivity_at_300_k_mm2_per_s": 0.341, "by_temperature_w_per_m_k": {"100 K": 0.399, "150 K": 0.569, "200 K": 0.704, "250 K": 0.805, "300 K": 0.879, "400 K": 0.974, "500 K": 1.03, "600 K": 1.06}, "notes_on_the_results": {"cautions": ["In cells 1, 3, 5 and 6, some interpolated modes away from Γ are imaginary, and are left out."]}}, "minimum_thermal_conductivity": {"method": "Cahill and Pohl's formula, for comparison, with the speeds of sound from Voigt's averages of VASP's r²SCAN+rVV10 elastic constants. For those a learned potential proposed how the ions follow a strain.", "known_error": "For about 75 oxides and nitrides, the value at 300 K was a median 1.0 times the measured one, and 0.7 to 1.6 for eight in ten. Such cells' Young's moduli average about a fifth under the measured ones, so the speeds are probably a tenth low.", "longitudinal_and_transverse_speeds_km_per_s": [5.14, 2.68], "at_300_k_w_per_m_k": 1.0, "at_high_temperature_w_per_m_k": 1.1}, "thermodynamics": {"method": "Our harmonic sums over the same r²SCAN+rVV10 modes of our DFT code, at constant volume.", "known_error": "They weren't checked against measurements. They leave out anharmonicity, expansion, the glass transition and the configurational entropy.", "heat_capacity_j_per_g_k": {"100 K": 0.125, "150 K": 0.192, "200 K": 0.247, "250 K": 0.29, "300 K": 0.322, "400 K": 0.363, "500 K": 0.387, "600 K": 0.402}, "vibrational_entropy_at_300_k_j_per_k_and_mole_of_atoms": 18.5, "zero_point_energy_mev_per_atom": 73.1}, "vibrations": {"method": "Our sums over the same harmonic r²SCAN+rVV10 modes and Allen–Feldman diffusivities of our DFT code, with the cells pooled. A participation ratio is 1 where all atoms share a mode's energy equally.", "known_error": "They weren't checked against measurements. In four cells of various glasses, VASP's wavenumbers agreed within about 5 cm⁻¹ (root mean square). So small a cell describes the lowest band poorly, and overstates a localised mode's participation ratio.", "columns": ["per cent of the modes", "their mean diffusivity in mm²/s", "per cent of the conductivity at 300 K", "their mean participation ratio at Γ", "per cent of the infrared intensity at Γ, by the Born charges of every cell"], "by_wavenumber_per_cm": {"0 to 50": [1.5, 0.909, 5.6, 0.16, 0.3], "50 to 100": [6.8, 0.489, 13.2, 0.2, 0.7], "100 to 150": [8.7, 0.382, 13.0, 0.23, 1.6], "150 to 200": [7.9, 0.333, 9.9, 0.3, 2.7], "200 to 250": [7.4, 0.281, 7.5, 0.37, 6.2], "250 to 300": [6.9, 0.307, 7.4, 0.38, 10.0], "300 to 350": [7.1, 0.314, 7.3, 0.39, 9.7], "350 to 400": [7.0, 0.317, 6.8, 0.38, 10.6], "400 to 450": [7.1, 0.322, 6.6, 0.37, 10.9], "450 to 500": [7.0, 0.311, 5.8, 0.36, 10.8], "500 to 550": [6.5, 0.29, 4.6, 0.33, 9.7], "550 to 600": [6.0, 0.285, 3.8, 0.32, 8.2], "600 to 650": [4.6, 0.285, 2.6, 0.3, 5.0], "650 to 700": [4.1, 0.29, 2.2, 0.3, 3.9], "700 to 750": [3.8, 0.284, 1.7, 0.26, 3.3], "750 to 800": [3.4, 0.231, 1.1, 0.21, 2.4], "800 to 850": [2.6, 0.177, 0.6, 0.15, 1.9], "850 to 900": [1.1, 0.123, 0.2, 0.06, 1.5], "900 to 950": [0.3, 0.083, 0.0, 0.03, 0.5], "950 to 1000": [0.1, 0.06, 0.0, 0.01, 0.2]}}, "dielectric_response": {"method": "Perturbation theory in r²SCAN+rVV10 by our DFT code, on a shifted 2×2×2 mesh, with the ions' part from the harmonic modes at Γ. One soft mode can dominate that part in a cell, so these are medians over every cell.", "known_error": "These weren't themselves checked against measurements. In 356 oxide cells both constants were a median 2% above those of a method in VASP, whose static constant erred by about 25% against measured oxides. That one was 1.6 to 1.8 times too high for five of nine films with much La or Zr, and only 0.4 to 0.6 of the four highest measured constants, those of Nb₂O₅, SrTa₂O₆, LaLuO₃ and a bismuth borate.", "electronic_dielectric_constant": 4.08, "static_dielectric_constant": 22.5, "mean_born_charges_e": {"Al": 3.06, "Hf": 4.91, "O": -2.36, "Zr": 5.03}}, "run_times": ["r²SCAN+rVV10 relaxation, perturbation theory with a field and Allen–Feldman sums in our DFT code, 6 runs (98 to 103 atoms): 700 to 812 s each on 16 vCPUs (AMD EPYC)."]}